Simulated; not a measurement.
{"formula": "CdS", "space_group": "P6_3mc", "property": "Seebeck coefficient against doping and temperature", "of": {"carriers": "electrons"}, "method": {"name": "Boltzmann equation at a constant relaxation time, on r²SCAN's bands with spin–orbit coupling and without rVV10", "program": "The DFT code and BoltzTraP2 26.3.1", "known_error": "In our only tests with gaps over 1 eV in r²SCAN, on three oxides and TiCoSb, whose gaps reach 2.2 eV, it fell short of all 14 measured coefficients, typically by a third. Our checks add no k-points between the lines that a note describes, so a value can occasionally be off by several times what they show, above all where many bands cross near an edge, as in a supercell."}, "notes": ["Each mass is that of one parabolic band with as many electrons and the same conductivity or Seebeck coefficient.", "The values without an axis are for grains of all orientations side by side.", "While one sign of carrier conducts, the coefficient depends on how the relaxation time changes with energy, and not on its length. The second set of values has scattering in proportion to the density of states, which in doped crystals missed measurements by more, nearly always falling short, and sometimes had the wrong sign.", "The highest power factor is sought among the dopings of 10¹⁷ to 10²¹ per cm³ that give the coefficient the carriers' own sign, and leave the Fermi level within 0.5 eV of the gap.", "Doping only moves the Fermi level in the static crystal's bands, which is crude at 10²¹ per cm³. Phonon drag and polarons are left out, and whether the crystal can be so doped or so heated isn't calculated.", "The remaining notes are on the crystal's structure and ground state.", "A crystal with this formula and space group has been made, but this one began from another, predicted structure, and needn't have the same arrangement of atoms.", "The gap in r²SCAN+rVV10 is typically 20 to 30% too narrow, by our tests."], "caution": "Some of these results are doubtful; see the notes after them.", "values": {"net_doping_per_cm3": [1e+18, 1e+19, 1e+20, 1e+21], "seebeck_coefficient_microvolt_per_K": {"300 K": [-262, -99, -26, null], "600 K": [-352, -169, -53, null], "900 K": [-409, -220, -79, null]}, "seebeck_coefficient_with_scattering_by_density_of_states_microvolt_per_K": {"300 K": [-215, -63, -8, null], "600 K": [-298, -120, -19, null], "900 K": [-350, -163, -33, null]}, "seebeck_coefficient_by_axis_microvolt_per_K": {"a": {"300 K": [-261, -99, -27, null], "600 K": [-352, -170, -53, null], "900 K": [-409, -219, -79, null]}, "c": {"300 K": [-262, -98, -25, null], "600 K": [-352, -169, -53, null], "900 K": [-409, -220, -80, null]}}, "conductivity_over_relaxation_time_1e18_per_ohm_m_s": {"300 K": [0.17, 1.6, 12, null], "600 K": [0.15, 1.5, 11, null], "900 K": [0.14, 1.4, 11, null]}, "conductivity_over_relaxation_time_by_axis_1e18_per_ohm_m_s": {"a": {"300 K": [0.16, 1.5, 11, null], "600 K": [0.15, 1.5, 11, null], "900 K": [0.14, 1.4, 11, null]}, "c": {"300 K": [0.17, 1.6, 12, null], "600 K": [0.16, 1.5, 12, null], "900 K": [0.15, 1.4, 12, null]}}, "undoped_seebeck_coefficient_microvolt_per_K": {"900 K": -670}, "undoped_seebeck_coefficient_with_scattering_by_density_of_states_microvolt_per_K": {"900 K": -881}, "undoped_seebeck_coefficient_by_axis_microvolt_per_K": {"a": {"900 K": -654}, "c": {"900 K": -699}}, "undoped_conductivity_over_relaxation_time_1e18_per_ohm_m_s": {"900 K": 0.00031}, "undoped_conductivity_over_relaxation_time_by_axis_1e18_per_ohm_m_s": {"a": {"900 K": 0.00031}, "c": {"900 K": 0.00032}}, "undoped_carriers_of_each_sign_per_cm3": {"900 K": 1900000000000000.0}, "fermi_level_above_the_conduction_band_bottom_eV": {"300 K": [-0.01, 0.09, 0.39, null], "600 K": [-0.08, 0.07, 0.39, null], "900 K": [-0.17, 0.03, 0.37, null]}, "conductivity_mass_in_electron_masses": {"300 K": [0.17, 0.18, 0.24, null], "600 K": [0.18, 0.19, 0.25, null], "900 K": [0.2, 0.2, 0.25, null]}, "seebeck_mass_in_electron_masses": {"300 K": [0.16, 0.16, 0.19, null], "600 K": [0.17, 0.17, 0.19, null], "900 K": [0.17, 0.18, 0.2, null]}, "highest_power_factor_over_relaxation_time_1e10_W_per_m_K2_s": {"300 K": 1.6, "600 K": 4.4, "900 K": 7.9}, "doping_at_that_power_factor_per_cm3": {"300 K": 5e+18, "600 K": 2e+19, "900 K": 3e+19}, "seebeck_coefficient_at_that_power_factor_microvolt_per_K": {"300 K": -135, "600 K": -134, "900 K": -134}, "gap_of_these_bands_eV": 1.61}, "structure": {"cell": {"a": 4.141, "c": 13.489}, "sites": [["Cd", "2a", 0, 0, 0], ["Cd", "2b", "1/3", "2/3", 0.2502], ["S", "2a", 0, 0, 0.188], ["S", "2b", "1/3", "2/3", 0.4382]], "relaxed_in": "r²SCAN+rVV10", "starting_structure": "a calculated one from the Alexandria database"}, "ground_state": {"method": "r²SCAN+rVV10", "program": "dft", "energy_above_hull_meV_per_atom": 0, "magnetic_order": "none"}, "notes_on_the_results": {"notes": ["The bands have a gap of 1.61 eV, against a gap of 1.62 eV without spin–orbit coupling.", "The sums count the calculated bands' states within 1.2 eV of the band edges, with BoltzTraP2's limit on the Fermi function's argument (fd._FD_XMAX) set to 60. For the second set, our script finds the mean squared velocity at each energy in bins of 0.005 meV, on up to eight randomly shifted k-meshes.", "BoltzTraP2 interpolated the bands from 115 k-points that symmetry leaves distinct, and misses further points near the edges by about 2 meV. The crystal's lattice planes lie up to 13.5 Å apart, so each k-point near a band edge was put on a line of 12 across the zone, at right angles to those planes. As a check, the sums were repeated with lines of half as many, and with a Fourier series that is smoother from one line to the next, each time with other random shifts. That changes the given tables of Seebeck coefficients and conductivities by 3% or less, with a coefficient's size taken as at least 86 μV/K and at most 500.", "The undoped values hang on the gap, and the coefficient above all on the assumption that electrons and holes have the same relaxation time. At 900 K they hold only for a perfect crystal, since a real one's defects can outnumber so few carriers. At 300 and 600 K so few carriers cross the gap that they aren't given.", "A null Seebeck coefficient at one doping is where the Fermi level would lie over 0.5 eV beyond the gap, which wasn't calculated."]}, "run_times": {"this_property": ["r²SCAN single point, 2 runs (8 atoms): 5 s (72 k-points) and 13 s (243 k-points) on 4 vCPUs (AMD EPYC).", "r²SCAN single point with band energies, 2 runs (8 atoms, 72 k-points): 8 s (bands at 46 k-points) and 9 s (bands at 3 k-points) on 4 vCPUs (AMD EPYC).", "r²SCAN+SOC single point with band energies, 2 runs (8 atoms, 72 k-points): 15 s (bands at 24 k-points) and 16 s (bands at 33 k-points) on 16 vCPUs (AMD EPYC).", "r²SCAN+SOC single point with band energies, 2 runs (8 atoms, 72 k-points): 26 s (bands at 13 k-points) and 1.9 min (bands at 71 k-points) on 4 vCPUs.", "BoltzTraP2, band interpolation and Boltzmann transport, 3 runs (8 atoms, 24 bands): from 26 s (88 irreducible k-points) to 30 s (115 irreducible k-points) on 4 vCPUs (AMD EPYC), summing to 85 s.", "Together these used 26 vCPU-minutes."]}}